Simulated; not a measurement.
{"formula": "BaSe3", "space_group": "P-42_1m", "property": "Bader charges", "method": {"name": "r²SCAN+rVV10, with Bader's analysis of the density", "program": "our DFT code", "known_error": "In our tests on over 100 crystals, our DFT code's and VASP's mean charges of an element differed by 0.01 e in the median, and by about 0.3 e at most, in perchlorates, where our DFT code's match a calculation with all the electrons."}, "notes": ["Sites are numbered by element in the order of the structure's list, and are given only where an element's atoms differ by 0.05 e or more.", "A Bader charge is not an oxidation state: in a salt it's usually smaller, and in an alloy it also counts how the atoms share the space.", "Our own script averages the atoms' charges, and gives any maximum of the density on a bond between two like atoms of a non-metal or metalloid to those atoms.", "The remaining notes are on the crystal's structure and ground state.", "The gap in r²SCAN+rVV10 is typically 20 to 30% too narrow, by our tests."], "caution": "The crystal's structure or ground state is in some doubt; see the notes after the results.", "values": {"mean_charges_e": {"Ba": 1.45, "Se": -0.48}, "charges_of_unlike_sites_e": {"Se1": -0.15, "Se2": -0.65}, "mean_basin_volumes_Å3": {"Ba": 26.2, "Se": 28.8}}, "structure": {"cell": {"a": 7.298, "c": 4.231}, "sites": [["Ba", "2a", 0, 0, 0], ["Se", "2c", 0, 0.5, 0.171], ["Se", "4e", 0.1916, 0.6916, 0.485]], "relaxed_in": "r²SCAN+rVV10", "starting_structure": "a measured one from the Crystallography Open Database"}, "ground_state": {"method": "r²SCAN+rVV10", "program": "our DFT code", "energy_above_hull_meV_per_atom": 0, "magnetic_order": "none"}, "notes_on_the_results": {"notes": ["The remaining notes are on the crystal's structure and ground state.", "Learned potentials relaxed some other structures of this formula and put them higher, and DFT didn't calculate them, so one may still be lower."]}, "run_times": {"this_property": ["Our DFT code, r²SCAN+rVV10 single point with Bader charges (8 atoms, 160 k-points): 16 s on 4 vCPUs (AMD EPYC)."]}}